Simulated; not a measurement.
{"property": "binding energies and charge levels of a defect pair", "host": "zinc-blende CdTe", "formula": "CdTe", "space_group": "F-43m", "defect": "Cl on a site of Te next to Cl on a site of Te", "symbol": "Cl_Te–Cl_Te", "method": "The defects' values and the gaps are calculated by DFT, and not measured. The main ones are the hybrid HSE06's, with r²SCAN's beside them where those were obtained. The program is the DFT code, a plane-wave PAW code, at 420 eV, with one mean-value k-point in each supercell. In every functional the cell is held at r²SCAN's lattice, and the host's sites and the distances between them are r²SCAN's. At each charge r²SCAN relaxed many starts in the small cell (sites, bonds made or broken, spins and random moves), and the best of those in the main cell. HSE06 then relaxed the best few at the charges that might be stable, with further starts where a carrier might settle on one atom. Charged cells have Kumagai and Oba's correction (Phys. Rev. B 89, 195205), by our own code, with the static permittivity. Band edges are the perfect crystal's in the same functional, a hybrid's from a coarse mesh plus r²SCAN's change to a fine one, and they aren't shifted to the measured gap. As a check of the size, r²SCAN's lowest structures were relaxed again in the large cell. There is no spin–orbit coupling, dispersion term or vibrational energy. Each run's spin is collinear and fixed. Open shells with no net spin were tried only on dangling bonds in a covalent crystal, or where some moments had turned over by themselves. Holes on separate anions were mostly tried only with parallel spins, so their net spin is undecided.", "known_error": "Against 60 measured levels of pairs, most of them in Si and none a deep one in an oxide, this method's HSE06 missed by 0.09 eV on average and by at most 0.42, so close levels or spins may be in the wrong order, and 14 of the 60 came out metastable or at or beyond a band's edge. Against 18 measured binding energies HSE06 missed by 0.21 eV on average and by at most 0.74, nearly always binding too strongly. Other functionals' values weren't checked against measurements. Levels in wide-gap oxides and nitrides are probably less sure, since they move with the share of exact exchange. The large cell moved about 95% of r²SCAN's levels and bindings by 0.09 eV or less, though it tends to move a layered host's further. Searching 61 defects again, with three times the random moves, found a lower state in HSE06 for 5 of them, by 0.2 to 0.5 eV, and at 7 of 183 stable charges.", "definitions": "The two parts are nearest neighbours of their kinds of site, and an interstitial lies beside its partner or on an atom beside it. A binding energy is the separate parts' energy less the pair's, so it's positive where they attract. At a fixed charge the parts share it in the cheapest way that their counted states allow, which may leave a hole (h⁺) or an electron (e⁻) to the crystal. At a given Fermi level each has its own stable charge, and electrons come and go at that level. A neutral defect is the lowest of its neutral state and its charged ones with their carriers given to the crystal, at the band's edge or self-trapped. Each charge has the lowest sites, shape and spin that were found for it, so a level may join states on unlike sites. Levels are thermodynamic. Stable charges, structures and unlabelled values are HSE06's. A level at or just beyond an edge is of a localised state, and may lie inside the real gap, above all where HSE06's is too narrow. Another functional's values are for the same charges, from its own valence band, and may lie outside its own gap. They're left out where no such state was obtained in it, or its lowest isn't counted. A state isn't counted if a carrier has over 30% of its weight spread on the far half of the atoms, so shallow, hydrogen-like levels are missing, and such a donor or acceptor shows as charged across the gap. Nor is one in which the host breaks down at an extreme charge, by joining its anions with more holes than the parts bring or by further atoms leaving their sites, though most that have a milder charge's shape do count, as do most pairs with v_O at +2. Such states weren't searched in full. A state's energy is its cell's less the perfect cell's, with its electrons exchanged at the valence band's top and no reservoir for its atoms. Its nearest atoms are in Å from its middle. An atom's moment is the spin in its share of the cell, which can be a neighbour's dangling bond's. A small v is a vacancy.", "notes_with_values_in_HSE06_unless_they_name_another_method": ["Some of these results are doubtful; see the notes after them."], "band_gap_eV": {"HSE06": 1.51, "r2SCAN": 1.17}, "binding_energies": {"at_fixed_charge": [{"reaction": "Cl_Te(+1) + Cl_Te(+1) → Cl_Te–Cl_Te(+2)", "binding_eV": {"HSE06": -0.2, "r2SCAN": -0.24, "r2SCAN_in_the_large_cell": -0.24}}, {"reaction": "Cl_Te(+1) + Cl_Te(+1) + 2 e⁻ → Cl_Te–Cl_Te(0)", "binding_eV": {"HSE06": 0.22}}], "by_fermi_level_in_HSE06": [{"fermi_level": "the valence band's top", "reaction": "Cl_Te(+1) + Cl_Te(+1) → Cl_Te–Cl_Te(+2)", "binding_eV": {"HSE06": -0.2}}, {"fermi_level": "mid-gap", "reaction": "Cl_Te(+1) + Cl_Te(+1) → Cl_Te–Cl_Te(+2)", "binding_eV": {"HSE06": -0.2}}, {"fermi_level": "the conduction band's bottom", "reaction": "Cl_Te(+1) + Cl_Te(+1) + 2 e⁻ → Cl_Te–Cl_Te(0)", "binding_eV": {"HSE06": 0.22}}], "between_neutral_defects_in_HSE06": {"binding_eV": {"HSE06": 0.22}, "with_their_carriers_in_the_crystal": ["Cl_Te(+1)"]}}, "stable_charges_in_HSE06": [2, 0], "charge_transition_levels": [{"transition": "(+2/0)", "above_valence_band_eV": {"HSE06": 1.3, "r2SCAN": 0.98, "r2SCAN_in_the_large_cell": 0.98}, "below_conduction_band_in_HSE06_eV": 0.21}], "levels_of_metastable_charges_between": [{"transition": "(+1/0)", "above_valence_band_eV": {"HSE06": 1.03, "r2SCAN": 0.75}, "below_conduction_band_in_HSE06_eV": 0.48}], "parts_alone": {"Cl_Te": {"stable_charges_in_HSE06": [1], "charge_transition_levels": []}}, "states": [{"method": "HSE06", "charge": 2, "stable_for_fermi_levels_eV": [0.0, 1.3], "net_spin_μB": 0, "structure": "One Cl lies 0.32 Å from a 4-fold site of Te, with 3 Cd at 2.67 to 2.86 Å. One Cl lies 0.31 Å from a 4-fold site of Te, with 3 Cd at 2.67 to 2.85 Å. Those two atoms are 4.09 Å apart.", "energy_eV": {"HSE06": 11806.18}, "of_which_Kumagai_Oba_correction_eV": 0.24, "nearest_atoms": ["Cl 0.00 1.45 -1.45", "Cl 0.00 -1.45 1.45", "Cd 1.72 0.00 0.00", "Cd -1.54 -0.05 -3.32", "Cd -1.54 0.06 3.31", "Cd -1.54 -3.31 -0.06", "Cd -1.55 3.33 0.05", "Cd 2.08 -3.57 3.57", "Cd 2.08 3.58 -3.58"], "next_state_found": {"method": "HSE06", "higher_by_eV": {"HSE06": 0.09}, "net_spin_μB": 0, "structure": "One Cl lies on a 4-fold site of Te, with 3 Cd at 2.77 to 2.84 Å. One Cl lies on a 4-fold site of Te, with 3 Cd at 2.57 to 3.25 Å. Those two atoms are 4.90 Å apart."}}, {"method": "HSE06", "charge": 1, "stable_for_fermi_levels_eV": null, "net_spin_μB": 1, "structure": "One Cd lies between the sites, with 1 Cl at 2.78 Å, 2 Te at 2.87 Å and 1 Cd at 3.08 Å. One Cl lies 0.46 Å from a 4-fold site of Te, with 3 Cd at 2.74 to 2.76 Å. One Cl lies 0.62 Å from a 4-fold site of Te, with 3 Cd at 2.71 to 2.78 Å. A 4-fold site of Cd is empty, 1.55 Å from the Cd, 3.30 Å from the Cl and 3.05 Å from the Cl. Its largest moments, in μB, are 0.32 on Cd and 0.18 on Cd.", "energy_eV": {"HSE06": 11807.748}, "of_which_Kumagai_Oba_correction_eV": 0.029}, {"method": "HSE06", "charge": 0, "stable_for_fermi_levels_eV": [1.3, 1.51], "net_spin_μB": 0, "structure": "One Cd lies between the sites, with 1 Cd at 2.71 Å, 1 Cl at 2.87 Å and 2 Te at 2.99 Å. One Cl lies 0.50 Å from a 4-fold site of Te, with 3 Cd at 2.74 to 2.75 Å. One Cl lies between the sites, with 3 Cd at 2.63 to 2.87 Å. A 4-fold site of Te is empty, 2.04 Å from the Cd, 5.04 Å from the Cl and 1.18 Å from the Cl. A 4-fold site of Cd is empty, 1.66 Å from the Cd, 3.34 Å from the Cl and 3.05 Å from the Cl. The two empty sites are 2.84 Å apart.", "energy_eV": {"HSE06": 11808.783}, "of_which_Kumagai_Oba_correction_eV": 0, "nearest_atoms": ["Cd 1.46 0.75 -0.75", "Cl -0.76 -2.32 2.32", "Cl -1.41 0.74 -0.74", "Cd -2.29 -0.51 -2.88", "Cd -2.29 2.88 0.51", "Te 2.74 1.21 1.91", "Te 2.74 -1.91 -1.21", "Cd 1.37 2.67 -2.67", "Cd -2.15 -0.44 3.76", "Cd -2.15 -3.76 0.44", "Cd 1.14 -3.73 3.73", "Te -3.82 1.16 2.14", "Te -3.82 -2.14 -1.16", "Cd 4.45 2.93 0.43", "Cd 4.45 -0.43 -2.93"], "next_state_found": {"method": "HSE06", "higher_by_eV": {"HSE06": 0.08}, "net_spin_μB": 0, "structure": "One Cl lies 0.48 Å from a 4-fold site of Te, with 4 Cd at 2.74 to 3.32 Å. One Cl lies 0.99 Å from a 4-fold site of Te, with 3 Cd at 2.61 to 3.01 Å. One Cd lies between the sites, with 1 Cd at 2.72 Å, 2 Te at 2.89 to 2.95 Å and 1 Cl at 3.01 Å. A 4-fold site of Cd is empty, 5.75 Å from the Cl, 3.20 Å from the Cl and 1.56 Å from the Cd."}}], "search": {"charges_tried": [-2, -1, 0, 1, 2, 3, 4], "r2SCAN_relaxations_in_the_small_cell": 338, "r2SCAN_relaxations_in_the_main_cell": 40, "HSE06_relaxations": 10}, "host_crystal": {"lattice": "relaxed in r²SCAN", "primitive_cell_Å": ["3.2787 -3.2787 0.0000", "-3.2787 0.0000 -3.2787", "3.2787 3.2787 0.0000"], "atoms_Å": ["Cd 0.0000 0.0000 0.0000", "Te 1.6394 -1.6394 -1.6393"], "static_permittivity_in_r2SCAN_xx_yy_zz": [10.7, 10.7, 10.7], "supercells": {"small": {"atoms": 64, "nearest_image_Å": 13.1}, "main": {"atoms": 216, "nearest_image_Å": 19.7, "matrix": [[-3, -6, -3], [-3, 0, 3], [-3, 0, -3]], "k_point": [0.23, -0.23, -0.25]}, "large": {"atoms": 304, "nearest_image_Å": 24.1}}}, "notes_on_the_results": {"notes_with_values_in_HSE06_unless_they_name_another_method": ["Cl_Te–Cl_Te(0) has more of the host's atoms off their sites than at +2, so its further carriers may be held by the rearranged host as much as by the defect."]}, "run_times": ["search of many r²SCAN relaxations, four at a time, in the small cell, 9 runs (64 atoms): 1,760 to 6,300 s each on 16 vCPUs (AMD EPYC).", "r²SCAN relaxation, in the main cell, 41 runs: 7 to 48 s each on one H100.", "HSE06 band edges, in the primitive cell (2 atoms): 16 s on 32 vCPUs (AMD EPYC).", "r²SCAN band edges, in the primitive cell, 2 runs (2 atoms): 8 to 29 s each on 32 vCPUs (AMD EPYC).", "HSE06 relaxation, in the main cell, 11 runs: 29 to 98 s each on one H100.", "r²SCAN relaxation, in the large cell, 3 runs: 12 to 19 s each on one H100."]}